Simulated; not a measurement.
{"step": "BH2F* → BH2* + F*", "face": "Ru(0001)", "about": "Part of a network of reactions for the thermal atomic layer deposition of Ru on itself. The slab was cut from the crystal at rev-vdW-DF2's lattice (a = 2.711, c = 4.276 Å), and is 6.4 Å thick, with its lowest 50% of atoms held. In rev-vdW-DF2's tests of this slab with Cl, CO and an adatom, a finer k-mesh than the energies' moved an energy of adsorption by up to 0.01 eV (0.5%), a wider cell (where the site was the same) by 0.01 eV (0.6%), and more held layers by 0.07 eV (3.3%), where the percentages are of those energies' mean size.", "method": "Plane-wave PAW DFT in our DFT code. rev-vdW-DF2 made the structures and vibrations, from starts that learned potentials proposed, and r²SCAN+rVV10, optB88-vdW and RPBE are single points on those structures. optB88-vdW is close kin to rev-vdW-DF2, so their agreement shows little, and RPBE has no dispersion, so it binds large fragments too weakly. A star marks what is adsorbed. Each fragment is alone in its cell on a clean face, where a film that grows is crowded and rough. Energies are electronic, with no zero-point energy unless they say so. The slab is Ru64, with its lowest 32 atoms held, in a cell of 1.02 nm² by 22.5 Å, with a dipole correction. Its k-mesh is 2×2 shifted for structures and 3×3 shifted for energies, which are extrapolated from a Gaussian smearing of 0.2 eV. Each energy had a search for lower electronic states. rev-vdW-DF2's also tested for a magnet, and the other methods have spin only where it found one. Wavenumbers are with the slab held still, so by the reduced mass the stretch of a bond to one of its atoms is too low, by up to about half where that atom is much the lighter. Reactants and products are each at their lowest found, and apart, from runs that aren't among those timed here. Free molecules and solids were relaxed in rev-vdW-DF2 too, in cells and meshes of their own, and each method has one cutoff for them and the slab. Atoms count as bonded within 1.22 times the sum of their covalent radii plus 0.1 Å, and hollows of different stacking aren't told apart.", "search": "The learned potential PET-MAD began 18 scans and 40 guesses with the bonds half made, and refined the lowest, which it also tried at 24 other places. Another learned potential climbed from 32 copies of the lowest tops. A second search began from a low pose of BH2F* that DFT had relaxed, and DFT also tried pulling that apart. DFT tried 4 of the lowest paths, and a lower one may exist. Moves between sites and conformers are taken to be faster than the step. One calculator jumped between all these structures, which is the likely cause of any warning on its trajectory's energy.", "known_errors": ["Against 15 barriers of small molecules on Ru, Rh, Ir and NiAl, derived from measurements (three are those of functionals that match molecular beams, one of them RPBE), the mean absolute error was 0.41 eV (46% of the mean size) in rev-vdW-DF2, 0.50 (55%) in r²SCAN+rVV10, 0.35 (39%) in optB88-vdW and 0.16 (18%) in RPBE. On average rev-vdW-DF2 put the 7 from the gas 0.56 eV (77%) too low, the 5 splittings on the surface 0.29 eV (31%) too low and the 3 recombinations 0.28 eV (22%) too high. In rev-vdW-DF2, 29 differences between them of over 0.2 eV (0.87 on average) were 58% off, and 86% had the right sign. So rev-vdW-DF2 missed our pass mark (0.2 eV and 25%, with differences under 50% off and 85% right in sign). RPBE met it. Trends between faces are barely tested. No measured case had a halogen, a precursor or a large ligand, or was on Mo or a silicide.", "A random 162 steps were searched again on PET-MAD alone, about three times as hard and from another seed. In rev-vdW-DF2 its top was over 0.1 eV lower (about 14% of a typical barrier) in 24, and that much higher in 11. Only 10 of the lower ones were converged saddles that lead to the products, and those were at most 0.5 eV lower.", "As a test of the program alone, VASP made r²SCAN+rVV10 single points on the same structures for 1099 steps of smaller fragments without spin. Its barriers differed from our DFT code's by a mean 0.004 eV (0.6% of their mean size), and by at most 0.03."], "outcome": "The top is a saddle that was converged on DFT's forces, with a negative curvature along its mode. DFT relaxations from its two sides gave the structures before and after it. Those could stop at 0.05 eV/Å, so either may be a shelf and no true minimum.", "top_above_the_reactants_eV": {"rev-vdW-DF2": 1.36, "r²SCAN+rVV10": 1.38, "optB88-vdW": 1.32, "RPBE": 1.47, "range": "0.15 eV, 11% of their mean size (0.06 eV without RPBE)"}, "top_above_the_free_molecule_eV": {"rev-vdW-DF2": -0.84, "r²SCAN+rVV10": -1.18, "optB88-vdW": -0.68, "RPBE": -0.15, "range": "1.03 eV, 145% of their mean size (0.50 eV without RPBE)", "signs": "agree"}, "reaction_energy_eV": {"rev-vdW-DF2": 0.94, "r²SCAN+rVV10": 0.88, "optB88-vdW": 0.9, "RPBE": 1.1, "range": "0.22 eV, 23% of their mean size (0.06 eV without RPBE)", "signs": "agree"}, "rates": {"about": "By transition-state theory, at kT/h over the highest in free energy of the top and the two sides, with no tunnelling, diffusion or count of equivalent paths. Where two fragments meet, a constant is per site, and is to be multiplied by both coverages. The adsorbate's atoms vibrate harmonically on a rigid slab, with imaginary modes and those under 50 cm⁻¹ raised to that, which understates the entropy of what is loosely bound.", "°C": [200, 300, 400], "forward": {"rev-vdW-DF2_zero_point_change_to_the_top_eV": 0.02, "rev-vdW-DF2_prefactor_over_the_top_at_300_°C_per_s": "2.1e+12", "log10_rate_constant_per_s": {"rev-vdW-DF2": [-2.4, 0.2, 2.0], "r²SCAN+rVV10": [-2.5, 0.0, 1.9], "optB88-vdW": [-1.9, 0.6, 2.3], "RPBE": [-3.5, -0.8, 1.2], "range": [1.6, 1.4, 1.1], "range_without_RPBE": [0.6, 0.6, 0.4]}}, "backward": {"rev-vdW-DF2_zero_point_change_to_the_top_eV": 0.0, "rev-vdW-DF2_prefactor_over_the_top_at_300_°C_per_s": "5.8e+12", "log10_rate_constant_per_s": {"rev-vdW-DF2": [8.2, 9.0, 9.6], "r²SCAN+rVV10": [7.5, 8.4, 9.1], "optB88-vdW": [8.3, 9.1, 9.7], "RPBE": [8.8, 9.5, 10.0], "range": [1.3, 1.1, 0.9], "range_without_RPBE": [0.8, 0.7, 0.6]}}, "from_the_gas": {"about": "Of an ideal gas that is trapped at every collision, and then either leaves or takes this step, on 15 sites a nm².", "collisions_per_site_and_s_at_10_Pa": [14000.0, 13000.0, 12000.0], "log10_chance_per_collision": {"rev-vdW-DF2": [0.0, 0.0, 0.0], "r²SCAN+rVV10": [0.0, 0.0, 0.0], "optB88-vdW": [0.0, 0.0, 0.0], "RPBE": [-2.0, -2.3, -2.4], "range": [2.0, 2.3, 2.4], "range_without_RPBE": [0.0, 0.0, 0.0]}}}, "in_rev-vdW-DF2": {"apart": {"BH2F*": "B to 3 Ru; H to 1 Ru (×2)", "BH2*": "B to 3 Ru; H to 1 Ru (×2)", "F*": "F to 3 Ru"}, "along_the_path": {"before": {"eV_against_the_top_on_the_structures_mesh": -1.37, "parting_B1–F4_Å": 1.34, "bonded": "B to 3 Ru; H to 1 Ru (×2)"}, "top": {"eV_against_the_top_on_the_structures_mesh": 0.0, "parting_B1–F4_Å": 2.32, "bonded": "B to 3 Ru; H to 1 Ru (×2); F to 1 Ru"}, "after": {"eV_against_the_top_on_the_structures_mesh": -0.34, "parting_B1–F4_Å": 3.3, "bonded": "B to 3 Ru; H to 1 Ru (×2); F to 3 Ru"}}, "at_the_top": {"bonds_to_the_slab_Å": {"B1–Ru(s)": [2.05, 2.05, 2.22], "H2–Ru(s)": [1.91], "H3–Ru(s)": [1.9], "F4–Ru(s)": [2.02]}, "own_bonds_Å": {"B1–H2": 1.29, "B1–H3": 1.29}, "bader_charge_e": -0.64, "bader_charges_e": {"B1": 0.81, "H2": -0.42, "H3": -0.41, "F4": -0.63}, "work_function_eV": {"clean": 5.3, "with_it": 5.42}, "d_band_centre_of_the_bonded_atoms_when_clean_eV": -1.46, "largest_move_of_a_slab_atom_Å": 0.12, "wavenumbers_cm-1": "138i 72 265 426 434 471 542 625 685 1085 1941 2023", "structure_Å": "B1 0.00 0.00 1.34; H2 -1.11 -0.35 1.90; H3 1.11 -0.35 1.89; F4 0.00 2.22 2.04; Ru(s) -1.44 -0.67 0.05; Ru(s) 0.00 1.81 0.06; Ru(s) 1.44 -0.66 0.05"}}, "notes": ["No barrier was sought between the gas and its adsorbed state."], "run_times": ["a search for a fragment's poses with the learned potential PET-MAD (68 atoms): 184 s on 16 vCPUs (Intel Xeon).", "a search for a step's saddles with the learned potential PET-MAD, 2 runs (68 atoms): 429 to 737 s each on 16 vCPUs (AMD EPYC, Intel Xeon).", "rev-vdW-DF2 search for a saddle and its ends in our DFT code, with the learned potential PET-MAD choosing the steps, 4 runs (68 atoms): 570 to 3,738 s each on 16 vCPUs (AMD EPYC, Intel Xeon).", "rev-vdW-DF2 relaxation of a slab in our DFT code (64 atoms): 29 s on 16 vCPUs (AMD EPYC).", "rev-vdW-DF2 single point on a slab in our DFT code, with a search for lower electronic states, 3 runs (64 to 68 atoms): 16 to 681 s each on 16 vCPUs (AMD EPYC, Intel Xeon).", "r²SCAN+rVV10 single point on a slab in our DFT code, with a search for lower electronic states, 2 runs (64 to 68 atoms): 126 to 130 s each on 16 vCPUs (AMD EPYC).", "optB88-vdW single point on a slab in our DFT code, with a search for lower electronic states, 2 runs (64 to 68 atoms): 32 to 61 s each on 16 vCPUs (AMD EPYC, Intel Xeon).", "RPBE single point on a slab in our DFT code, with a search for lower electronic states, 2 runs (64 to 68 atoms): 24 to 78 s each on 16 vCPUs (AMD EPYC, Intel Xeon).", "searches for saddles and their ends with a learned potential, and not DFT (68 atoms): 18 s on one shared H100.", "rev-vdW-DF2 force constants of an adsorbate by finite differences in our DFT code (68 atoms): 372 s on 16 vCPUs (AMD EPYC)."]}